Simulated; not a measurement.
{"material": "amorphous SnTiO₄ on GaN", "family": "amorphous insulators on GaN and silicon carbide", "design": {"channel": "GaN", "host": "Ti", "guest": "Sn", "share": 0.5, "nitrogen": 0}, "what": "one cell of amorphous SnTiO₄", "formula": "Sn18Ti18O72", "method": "Quenched from the melt with the learned potential PET-MAD, which also gave the vibrations, and relaxed with its cell in r²SCAN (our DFT code). The gap with vibrations is from one snapshot, so its difference from the gap at rest is noisy. A gap is at Γ. It passes over one filled level for every 20 anions, and up to as many empty ones that are spread over fewer than ten atoms. The optical permittivity is from r²SCAN in VASP.", "check_against_measurements": {"summary": "Barriers for holes were compared with 18 photoemission values from three groups, mostly of simple oxides on GaN. A change of insulator within one group's values was 0.63 eV off, against 1.03 eV for predicting no change, but among the metal oxides alone it was hardly better than predicting no change. Barriers for electrons failed the same check (1.6 eV off, no better than no change), and oxynitrides, the interface's own dipole and the other properties are unchecked.", "properties": {"barrier for holes": {"bar": "missed, with an error in a change of 0.63 eV, where 0.5 was allowed and predicting no change gives 1.03", "least_change_taken_as_resolved": "0.65 eV"}}, "failed": {"barrier for electrons": "an error in a change of 1.63 eV, against a bar of 0.50 and 1.60 for predicting no change"}}, "known_limit": "Against 12 measured cases on GaN and SiC, ten of this method's conduction edges were within about 0.8 eV, as often high as low. MgO's was about 3 eV too low, and that of an oxide of Al and Ti 1.5 eV too high. So a change in the barrier for electrons between insulators was no better than predicting none.", "caveats": ["By our own rule, a cell is partly crystallised if its cations' strongest Bragg peak is over half a perfect crystal's. Glassy ones have 0.15 to 0.4 of it, and some lie between.", "The hybrid's gaps of these glasses can miss those of real films by about 2 eV either way. Silica's is 9.9 eV against a measured 8.9 (Afanas'ev and Stesmans, 2000), and MgO's barriers on GaN are 2.3 eV for holes and 0.1 for electrons, against a measured 1.2 and 2.8 (Supardan and colleagues, 2019)."], "quench_ps": 14.4, "partly_crystallised": false, "density_g_cm3": 4.309, "optical_permittivity_zz": 3.727, "gap_ev": {"r2scan": 3.062, "hse06": 4.096, "dielectric_dependent_pbe0": 5.018, "dielectric_dependent_pbe0_with_vibrations": 4.715}, "cations": {"Sn": {"anions_around": 5.5, "median_bond_angstrom": 2.054}, "Ti": {"anions_around": 4.944, "median_bond_angstrom": 1.916}}, "largest_force_left_ev_angstrom": 0.049, "structure_from_learned_potential": {"lattice_angstrom": [[11.715, 0.0, 0.0], [0.0, 11.715, 0.0], [0.0, 0.0, 11.715]], "sites_fractional": [["Sn", 0.6356, 0.2471, 0.9413], ["O", 0.519, 0.3481, 0.8582], ["O", 0.3936, 0.0256, 0.6882], ["Sn", 0.6214, 0.8155, 0.6095], ["O", 0.2829, 0.0957, 0.4983], ["O", 0.5505, 0.9095, 0.2297], ["O", 0.5916, 0.6112, 0.8848], ["Ti", 0.7649, 0.2943, 0.3681], ["O", 0.8848, 0.6121, 0.6823], ["O", 0.3138, 0.4343, 0.8337], ["O", 0.2922, 0.3286, 0.035], ["O", 0.3742, 0.2554, 0.6814], ["O", 0.0544, 0.1211, 0.7273], ["O", 0.8216, 0.1333, 0.6345], ["Ti", 0.1946, 0.3607, 0.305], ["Sn", 0.8326, 0.4841, 0.0799], ["Ti", 0.7785, 0.3058, 0.6604], ["O", 0.2198, 0.899, 0.6156], ["Sn", 0.4631, 0.2184, 0.3203], ["Ti", 0.4839, 0.946, 0.3611], ["O", 0.9324, 0.1208, 0.9546], ["Sn", 0.4207, 0.4646, 0.4412], ["Ti", 0.5406, 0.6314, 0.0232], ["O", 0.1389, 0.1703, 0.0655], ["O", 0.785, 0.7574, 0.8226], ["O", 0.7831, 0.4118, 0.2506], ["O", 0.5666, 0.1167, 0.8493], ["Ti", 0.1374, 0.6479, 0.8593], ["O", 0.9082, 0.3787, 0.6642], ["O", 0.818, 0.5657, 0.9255], ["O", 0.7915, 0.8203, 0.589], ["O", 0.728, 0.1255, 0.0369], ["Sn", 0.1254, 0.3546, 0.0257], ["Sn", 0.1867, 0.9571, 0.4529], ["O", 0.0762, 0.2866, 0.3599], ["Ti", 0.8857, 0.7743, 0.6958], ["O", 0.5229, 0.309, 0.0645], ["O", 0.2548, 0.1647, 0.8424], ["O", 0.295, 0.2516, 0.2529], ["Ti", 0.3248, 0.8674, 0.7145], ["Sn", 0.1061, 0.6082, 0.1271], ["O", 0.4354, 0.7898, 0.6364], ["Sn", 0.0911, 0.1207, 0.895], ["Ti", 0.3978, 0.7407, 0.4811], ["Ti", 0.2339, 0.8595, 0.9681], ["Ti", 0.4083, 0.1362, 0.5671], ["O", 0.1241, 0.525, 0.9741], ["Sn", 0.2243, 0.3169, 0.7505], ["O", 0.1599, 0.7316, 0.0234], ["O", 0.9748, 0.9055, 0.6852], ["Ti", 0.8714, 0.204, 0.0656], ["Ti", 0.6843, 0.0916, 0.7218], ["Sn", 0.4748, 0.9282, 0.0794], ["O", 0.0774, 0.8299, 0.429], ["Ti", 0.9616, 0.0493, 0.6346], ["O", 0.1338, 0.3803, 0.6264], ["O", 0.6146, 0.9758, 0.6541], ["O", 0.7719, 0.0004, 0.8206], ["O", 0.0019, 0.7313, 0.8606], ["O", 0.9234, 0.1392, 0.1904], ["O", 0.0256, 0.5557, 0.4906], ["O", 0.4258, 0.2865, 0.4705], ["O", 0.6826, 0.4316, 0.7125], ["O", 0.4076, 0.0692, 0.2544], ["O", 0.4635, 0.7615, 0.0491], ["O", 0.1299, 0.9585, 0.9301], ["O", 0.954, 0.3538, 0.0623], ["O", 0.5503, 0.8372, 0.4545], ["O", 0.46, 0.6258, 0.4039], ["O", 0.4242, 0.5325, 0.042], ["Ti", 0.7562, 0.9769, 0.9686], ["O", 0.6596, 0.5482, 0.1138], ["O", 0.5089, 0.0817, 0.444], ["O", 0.7322, 0.3455, 0.5035], ["O", 0.7438, 0.3378, 0.0467], ["O", 0.3624, 0.9195, 0.8768], ["O", 0.8598, 0.1842, 0.4001], ["O", 0.0911, 0.3005, 0.8675], ["O", 0.6326, 0.2409, 0.2831], ["O", 0.6159, 0.9271, 0.9849], ["O", 0.0375, 0.0529, 0.4896], ["O", 0.2653, 0.6764, 0.5183], ["O", 0.748, 0.2413, 0.8098], ["O", 0.2433, 0.7592, 0.8209], ["O", 0.153, 0.0433, 0.2912], ["O", 0.4538, 0.4851, 0.6031], ["Sn", 0.7233, 0.5889, 0.7709], ["Sn", 0.0097, 0.1342, 0.3373], ["O", 0.4112, 0.09, 0.0299], ["O", 0.4821, 0.4029, 0.2886], ["O", 0.6277, 0.6569, 0.6499], ["O", 0.2925, 0.9257, 0.1052], ["Sn", 0.2662, 0.0964, 0.1574], ["O", 0.3398, 0.8729, 0.3951], ["Sn", 0.6165, 0.3927, 0.1809], ["Sn", 0.52, 0.3606, 0.6888], ["Ti", 0.0193, 0.4891, 0.6311], ["Sn", 0.4023, 0.0848, 0.8535], ["O", 0.1073, 0.5726, 0.7342], ["O", 0.5989, 0.2164, 0.6416], ["O", 0.8472, 0.8544, 0.0219], ["O", 0.1355, 0.4415, 0.1801], ["Sn", 0.126, 0.6713, 0.4267], ["O", 0.9339, 0.6239, 0.1032], ["O", 0.1669, 0.6666, 0.2668], ["Ti", 0.3999, 0.4033, 0.9623], ["Ti", 0.8792, 0.7223, 0.9521], ["O", 0.2562, 0.4614, 0.3999]]}, "structure_after_r2scan": {"lattice_angstrom": [[11.787, 0.364, 0.052], [0.364, 11.533, 0.311], [0.052, 0.311, 11.786]], "sites_fractional": [["Sn", 0.6358, 0.2434, 0.9408], ["O", 0.5139, 0.3498, 0.8551], ["O", 0.3978, 0.0277, 0.6882], ["Sn", 0.6292, 0.8217, 0.6102], ["O", 0.2777, 0.103, 0.5016], ["O", 0.5446, 0.893, 0.2319], ["O", 0.587, 0.6223, 0.8764], ["Ti", 0.7555, 0.2964, 0.3707], ["O", 0.8888, 0.6061, 0.6912], ["O", 0.306, 0.4472, 0.8327], ["O", 0.2889, 0.3264, 0.0339], ["O", 0.378, 0.2632, 0.6818], ["O", 0.0555, 0.1168, 0.7315], ["O", 0.8257, 0.1359, 0.637], ["Ti", 0.1849, 0.3651, 0.3136], ["Sn", 0.8249, 0.4771, 0.08], ["Ti", 0.7813, 0.3103, 0.6596], ["O", 0.2254, 0.9033, 0.6259], ["Sn", 0.4556, 0.2233, 0.3193], ["Ti", 0.4874, 0.9456, 0.362], ["O", 0.9397, 0.1265, 0.9554], ["Sn", 0.411, 0.4735, 0.4295], ["Ti", 0.529, 0.6322, 0.0123], ["O", 0.14, 0.1687, 0.0656], ["O", 0.7853, 0.757, 0.8172], ["O", 0.7728, 0.4097, 0.245], ["O", 0.57, 0.1156, 0.8506], ["Ti", 0.1475, 0.6424, 0.8555], ["O", 0.9083, 0.3792, 0.6605], ["O", 0.8161, 0.5584, 0.9232], ["O", 0.7985, 0.8246, 0.5859], ["O", 0.7303, 0.115, 0.0397], ["Sn", 0.1197, 0.3512, 0.0279], ["Sn", 0.1938, 0.9574, 0.4613], ["O", 0.0666, 0.2906, 0.3621], ["Ti", 0.8907, 0.7733, 0.6947], ["O", 0.521, 0.3048, 0.0627], ["O", 0.2574, 0.1646, 0.8398], ["O", 0.2848, 0.2563, 0.2579], ["Ti", 0.3325, 0.8636, 0.7221], ["Sn", 0.0938, 0.608, 0.1234], ["O", 0.4454, 0.7899, 0.64], ["Sn", 0.0971, 0.1215, 0.8951], ["Ti", 0.4123, 0.7352, 0.4886], ["Ti", 0.2487, 0.8498, 0.9768], ["Ti", 0.4003, 0.1412, 0.5665], ["O", 0.1149, 0.5236, 0.9738], ["Sn", 0.2277, 0.326, 0.755], ["O", 0.1738, 0.7208, 0.0248], ["O", 0.9783, 0.9002, 0.6882], ["Ti", 0.8713, 0.1947, 0.068], ["Ti", 0.689, 0.0937, 0.7232], ["Sn", 0.4728, 0.9224, 0.0826], ["O", 0.0987, 0.8274, 0.4375], ["Ti", 0.9677, 0.0501, 0.6392], ["O", 0.1362, 0.3836, 0.627], ["O", 0.6215, 0.9796, 0.6579], ["O", 0.776, 0.9973, 0.8269], ["O", 0.0058, 0.7266, 0.8666], ["O", 0.9304, 0.1247, 0.1923], ["O", 0.0266, 0.5688, 0.4981], ["O", 0.4103, 0.2957, 0.4638], ["O", 0.6797, 0.4343, 0.7142], ["O", 0.4146, 0.076, 0.2498], ["O", 0.4405, 0.762, 0.0428], ["O", 0.1418, 0.9548, 0.935], ["O", 0.9501, 0.3455, 0.0684], ["O", 0.5625, 0.8357, 0.4556], ["O", 0.467, 0.6298, 0.3917], ["O", 0.4179, 0.5325, 0.0316], ["Ti", 0.7492, 0.9668, 0.9725], ["O", 0.6475, 0.547, 0.1037], ["O", 0.501, 0.0843, 0.444], ["O", 0.7332, 0.3537, 0.503], ["O", 0.7395, 0.3323, 0.0449], ["O", 0.3688, 0.9164, 0.8767], ["O", 0.8561, 0.1822, 0.3957], ["O", 0.0919, 0.3062, 0.8684], ["O", 0.626, 0.2422, 0.289], ["O", 0.6138, 0.9097, 0.99], ["O", 0.0408, 0.054, 0.4934], ["O", 0.2808, 0.6729, 0.5169], ["O", 0.7469, 0.2364, 0.8103], ["O", 0.2552, 0.7539, 0.8257], ["O", 0.1607, 0.0475, 0.2977], ["O", 0.4536, 0.4924, 0.5882], ["Sn", 0.7254, 0.5867, 0.7724], ["Sn", 0.0104, 0.1352, 0.3383], ["O", 0.4125, 0.0871, 0.0253], ["O", 0.47, 0.4089, 0.2769], ["O", 0.6405, 0.6573, 0.6417], ["O", 0.2937, 0.9264, 0.1122], ["Sn", 0.268, 0.0964, 0.1602], ["O", 0.3506, 0.8761, 0.4047], ["Sn", 0.6082, 0.3892, 0.1739], ["Sn", 0.5202, 0.3668, 0.6857], ["Ti", 0.0159, 0.4961, 0.6356], ["Sn", 0.4086, 0.0818, 0.8507], ["O", 0.1109, 0.5795, 0.7306], ["O", 0.6054, 0.2234, 0.639], ["O", 0.8499, 0.846, 0.0213], ["O", 0.128, 0.4381, 0.1808], ["Sn", 0.1423, 0.6622, 0.4243], ["O", 0.9227, 0.6156, 0.0955], ["O", 0.1183, 0.6786, 0.2618], ["Ti", 0.3941, 0.4027, 0.9602], ["Ti", 0.8785, 0.7153, 0.9477], ["O", 0.2436, 0.4868, 0.3894]]}, "run_times": ["r²SCAN and HSE06 on the channel's crystal in our DFT code (4 atoms): 11 s on 16 vCPUs (Intel Xeon).", "melt, quench and vibrations of the glass with PET-MAD, 6 runs (108 atoms): 1,410 to 3,450 s each on 4 vCPUs (AMD EPYC).", "r²SCAN relaxation of the glass in our DFT code, 6 runs (108 atoms): 297 to 1,171 s each on 16 vCPUs (Intel Xeon).", "levels of the glass in our DFT code, once with HSE06 and twice with dielectric-dependent PBE0, 6 runs (108 atoms): 498 to 1,029 s each on 16 vCPUs (Intel Xeon).", "melt and quench of the insulator on the channel with PET-MAD, 10 runs (291 atoms): 561 to 1,327 s each on 16 vCPUs (AMD EPYC, Intel Xeon).", "r²SCAN relaxation of the stack in our DFT code, 10 runs (381 atoms): 349 to 1,211 s each on 16 vCPUs (Intel Xeon)."]}